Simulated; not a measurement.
{"formula": "LaVSe4", "space_group": "P-1", "property": "relaxed structure and formation energy", "method": {"name": "r²SCAN+rVV10", "program": "dft", "known_error": "On layered crystals in our tests, it missed measured formation enthalpies by 0.08 eV per atom and volumes by 1.9% on average. Its competing phases and elements may have used any of our builds. Put on one zero, their energies agreed within 0.13 meV per atom in nine of ten, but about one magnetic run in fifty ended in another state."}, "notes": ["DFT took every step of the relaxation. No distortion of lower symmetry was looked for, except any that an order of spins or orbitals brings, so the crystal may be unstable against one.", "The hull is built from a list of measured and predicted phases of these elements, in the same method. Most of those were relaxed by a learned potential and then loosely by DFT, which in a few left the potential's cell as it was.", "In our tests the cohesive energies of 22 transition metals missed by 0.4 eV per atom on average, and a compound carries its elements' errors in proportion.", "A label such as Se1 counts that element's sites, in the structure's order.", "Our list of phases has no other structure of this formula, so none was compared.", "The gap in r²SCAN+rVV10 is typically 20 to 30% too narrow, by our tests."], "values": {"formation_energy_eV_per_atom": -1.312, "energy_above_hull_meV_per_atom": 137, "cohesive_energy_eV_per_atom": 4.64, "band_gap_eV": 1.16, "gap_is_direct": false, "least_direct_gap_eV": 1.25, "density_g_per_cm3": 4.83, "volume_Å3_per_atom": 29.01, "magnetic_order": "none", "dimensions_of_bonding": 2, "is_polar": false, "nearest_neighbours_Å": {"V–Se": 2.22, "La–Se": 3.0}, "neighbours": {"La": "8 Se (7 at 3.00 to 3.27 and 1 at 3.99 Å) and 3 V (1 at 3.64, 1 at 3.70 and 1 at 3.85 Å) [1 more Se at 4.36 Å]", "V": "4 Se (1 at 2.22, 1 at 2.27 and 2 at 2.28 Å) and 2 La at 3.64 and 3.70 Å [VSe₄ tetrahedron, angles 102 to 113°]", "Se1": "1 V at 2.27 Å and 2 La at 3.06 and 3.13 Å", "Se2": "1 V at 2.28 Å and 3 La (1 at 3.10, 1 at 3.27 and 1 at 3.99 Å)", "Se3": "1 V at 2.22 Å and 1 La at 3.00 Å", "Se4": "1 V at 2.28 Å and 2 La at 3.07 and 3.08 Å"}, "lowest_mixture_of_other_formulas": [{"formula": "LaSe2", "space_group": "P2_1/c", "share_of_atoms": 0.5, "formation_energy_eV_per_atom": -2.043, "structure_is_from": "the Materials Project"}, {"formula": "V5Se8", "space_group": "C2/m", "share_of_atoms": 0.374, "formation_energy_eV_per_atom": -0.987, "structure_is_from": "the Materials Project"}, {"formula": "V2Se9", "space_group": "C2/c", "share_of_atoms": 0.126, "formation_energy_eV_per_atom": -0.471, "structure_is_from": "the Materials Project"}], "energy_above_that_mixture_meV_per_atom": 137}, "structure": {"cell": {"a": 6.881, "b": 7.057, "c": 7.202, "alpha": 88.35, "beta": 87.15, "gamma": 85.49}, "sites": [["La", "2i", 0.2221, 0.2154, 0.0696], ["V", "2i", 0.2439, 0.714, 0.2076], ["Se", "2i", 0.0257, 0.0889, 0.7276], ["Se", "2i", 0.237, 0.6246, 0.9059], ["Se", "2i", 0.2524, 0.4605, 0.3988], ["Se", "2i", 0.5088, 0.0973, 0.7462]], "relaxed_in": "r²SCAN+rVV10", "before_relaxation": {"source": "a calculated one from the Open Quantum Materials Database", "space_group": "P-1", "cell": {"a": 6.821, "b": 7.008, "c": 7.959, "alpha": 85.63, "beta": 89.52, "gamma": 88.3}, "sites": [["La", "2i", 0.2392, 0.2108, 0.0576], ["V", "2i", 0.2494, 0.7045, 0.1944], ["Se", "2i", 0.0131, 0.0995, 0.7496], ["Se", "2i", 0.2417, 0.6362, 0.9175], ["Se", "2i", 0.2533, 0.4354, 0.365], ["Se", "2i", 0.4933, 0.1033, 0.7576]]}}, "notes_on_the_results": {"notes": ["Through its 8 Se, La shares edges with 4 La and 4 V, and corners with 2 La. Through its 4 Se, V shares edges with 4 La.", "The strongest bonds, judged by their lengths, form layers, and the shortest contact between those is Se–Se at 3.59 Å.", "The formation energy is relative to double hcp La, bcc V and trigonal Se.", "No moments survive from a start with parallel spins.", "The band gap is indirect, from a point near k = (0, 0.31, 0.24) to the zone-boundary point k = (0, 0, 0.5). The least direct gap lies at a point near k = (0.01, 0.16, 0.29). Here k is in the reciprocal axes of the conventional cell."]}, "run_times": {"relaxation_and_ground_state": ["The learned potential PET-OMat, first guess at the structure, which DFT may not use (12 atoms): 10 s on 4 vCPUs (AMD EPYC).", "r²SCAN+rVV10 single point, 2 runs (12 atoms, 36 k-points, spin-polarised): 10 to 14 s each on 16 vCPUs (AMD EPYC).", "r²SCAN+rVV10 relaxation, 7 runs (12 atoms): from 12 s (16 k-points, 6 steps) to 19 s (120 k-points, 2 steps) on 16 vCPUs (AMD EPYC), summing to 1.8 min.", "r²SCAN+rVV10 single point with band energies, 2 runs (12 atoms, 36 k-points): 11 s (bands at 37 k-points) and 21 s (bands at 106 k-points) on 16 vCPUs (AMD EPYC).", "Together these used 45 vCPU-minutes."]}}